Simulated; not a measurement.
{"formula": "GeTe", "space_group": "Fm-3m", "property": "band gap", "method": {"name": "HSE06, without phonons or spin–orbit coupling, but for the values that name the coupling", "program": "dft"}, "notes": ["The change that spin–orbit coupling makes to the gap is from HSE06 made self-consistent with it.", "In our tests on 16 gaps under 4 eV, HSE06 with the coupling was 0.2 eV narrower than measured on average, and it can be 1 eV narrower in an ionic crystal.", "The remaining notes are on the crystal's structure and ground state.", "A real form can lie above another if it is made at high pressure or temperature. DFT can also misrank two forms, as r²SCAN puts rutile above anatase, and hcp Co above bcc."], "caution": "Some of these results are doubtful; see the notes after them.", "values": {"band_gap_eV": 0.42, "gap_type": "direct", "valence_top_at": "L", "conduction_bottom_at": "L", "least_direct_gap_eV": 0.42, "band_gap_with_spin_orbit_eV": 0.28, "least_direct_gap_with_spin_orbit_eV": 0.28}, "measured": ["Measured on GeTe (distorted rock salt, R3m): band gap 0.6 eV.", "Measured on GeTe (amorphous): optical gap 0.5 eV (300 K, photon energy where absorption coefficient is 100 cm-1, optical absorption).", "Measured on GeTe (amorphous): optical gap 0.7 eV (amorphous)."], "structure": {"cell": {"a": 5.945}, "sites": [["Ge", "4a", 0, 0, 0], ["Te", "4b", 0.5, 0.5, 0.5]], "relaxed_in": "r²SCAN+rVV10", "starting_structure": "a calculated one from the Materials Project"}, "ground_state": {"method": "r²SCAN+rVV10", "program": "dft", "energy_above_hull_meV_per_atom": 49, "band_gap_eV": 0.12, "band_gap_with_spin_orbit_eV": 0.0, "magnetic_order": "none"}, "notes_on_the_results": {"notes": ["In so narrow a gap the coupling may have inverted the bands, which this calculation doesn't check.", "The remaining notes are on the crystal's structure and ground state.", "The crystal lies 49 meV per atom above another structure of this formula, one from Alexandria in space group R-3m, whose strongest bonds, judged by their lengths, form layers."], "on_the_method": {"known_error": "In our tests on 27 semiconductors to which it gave under 1 eV, HSE06 missed the measured gap by 0.2 eV on average."}}, "run_times": {"this_property": ["HSE06 single point with band energies, 4 runs (2 atoms, 7×7×7 k-mesh): from 10 s (bands at 4 k-points) to 80 s (bands at 5 k-points) on 16 vCPUs, summing to 2.6 min.", "HSE06+SOC single point with band energies, 6 runs (2 atoms, 7×7×7 k-mesh): from 49 s (bands at 4 k-points) to 3.8 min (bands at 7 k-points) on 16 vCPUs, summing to 11 min.", "Together these used 3.5 vCPU-hours."]}}